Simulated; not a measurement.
{"material": "amorphous Sb₃₂Te₆₂Se₆", "family": "selector and phase-change alloys", "design": {"base": "Te", "second": "Se", "second_percent": 6, "third": "Sb", "third_percent": 32, "fourth": null, "fourth_percent": 0}, "nominal_atomic_percent": {"Sb": 32.0, "Se": 6.0, "Te": 62.0}, "method": "One cell of this glass, which learned potentials quenched from the melt and DFT then relaxed. One cell's values scatter about the glass's. The melts were cooled under a load, which was chosen to bring six trial glasses near their measured densities. So fast a quench leaves more disorder than a real glass has, and the composition may really crystallise or unmix. VASP then calculated the cells in r²SCAN+rVV10 at one k-point, without spin. A cell counts as relaxed if no force is over 0.15 eV/Å. A learned potential proposes how the ions follow a strain or a field, and directions in which it slides are pinned. That can leave one cell's modulus a fifth too high. The moduli are Voigt's averages, an upper bound. Neighbours are counted within 0.4 Å of the sum of their covalent radii but not across four-membered rings, and their means are over the atoms. The mean bond length averages each kind of bond's median. The formation energy is from the elements' crystals and molecules, whose runs had their own cutoff and k-meshes, with no correction. The electrons' responses are plain r²SCAN's. The spectrum is of independent electrons on a finer mesh, with the empty bands raised by HSE06's shift. Tauc's line is fitted where α is 100,000 to 400,000 per cm. The index is at 1550 nm, from that spectrum alone. The index leaves out the defects' absorption, below the Tauc gap or under 0.25 eV in r²SCAN. A nearly gapless cell's index can be a fifth from the others'.", "check_against_measurements": {"summary": "Against measurements on chalcogenide films and glasses, this method's mean error, and its root-mean-square error in a change, were: density 3% low and 4% (32 cases, and 1 with no value); Young's modulus 14% low and 20% (32 cases); index 7% high and 11% (18 cases); dielectric constant κ 4% high and 24% (8 cases, and 2 with no value); Tauc gap 22% low and 29% (27 cases). Over amorphous materials of all sorts, they were 1% high and 2% for 50 bond lengths, and 1% high and 13% for 53 coordination numbers. Between like materials the Tauc gap did no better than predicting no change. There were too few cases to judge dielectric constant κ. No formation energy or thermal conductivity was compared.", "properties": {"density": {"bar": "met", "least_change_taken_as_resolved": "10%"}, "Young's modulus": {"bar": "missed, with an error in a change of 20%, against a bar of 13% and 44% for predicting no change", "least_change_taken_as_resolved": "22%"}, "refractive index": {"bar": "missed, with an error in a change of 11%, against a bar of 3.5% and 22% for predicting no change", "least_change_taken_as_resolved": "13%"}, "mean bond length": {"bar": "missed, with an error in a change of 2.7% among films, against a bar of 2% and 22% for predicting no change", "least_change_taken_as_resolved": "4%"}, "mean coordination number": {"bar": "missed, with an error in a change of 13% (15% among films), against a bar of 10% and 69% for predicting no change", "least_change_taken_as_resolved": "17%"}}, "failed": {"Tauc gap, between like materials": "an error in a change of 29%, against a bar of 9% and 24% for predicting no change"}}, "atoms_in_the_cell": {"Sb": 32, "Se": 6, "Te": 62}, "density_g_per_cm3": 5.749, "youngs_modulus_gpa": 20.615, "mean_coordination": 2.5, "mean_bond_length_angstrom": 2.85, "formation_energy_ev_per_atom": 0.015, "bulk_modulus_gpa": 17.089, "shear_modulus_gpa": 7.935, "failures": [], "structure_from_the_learned_potential": {"cubic_cell_side_angstrom": 15.027, "positions_angstrom": {"Sb": [[10.231, 7.769, 10.139], [8.091, 4.148, 9.91], [8.275, 11.097, 2.44], [13.358, 9.759, 11.852], [13.765, 1.761, 2.976], [3.278, 3.276, 7.114], [3.424, 13.083, 0.663], [3.676, 8.583, 12.107], [9.025, 0.728, 8.892], [13.874, 2.606, 13.189], [6.776, 14.634, 0.685], [0.667, 7.401, 14.388], [9.431, 10.114, 7.336], [7.025, 14.265, 5.128], [0.636, 5.135, 3.876], [9.49, 8.029, 14.846], [5.307, 5.282, 14.449], [5.303, 8.988, 1.22], [5.318, 0.969, 11.004], [3.604, 12.488, 5.002], [0.824, 13.078, 4.015], [10.351, 7.696, 4.525], [11.769, 12.136, 9.434], [10.959, 4.818, 1.621], [14.581, 12.394, 0.434], [0.403, 14.284, 11.704], [2.286, 2.986, 11.168], [9.033, 1.94, 3.208], [0.427, 5.959, 8.878], [13.82, 9.531, 3.83], [12.351, 3.025, 8.87], [5.293, 3.967, 3.366]], "Se": [[4.734, 13.769, 3.077], [7.108, 1.826, 5.071], [1.314, 11.059, 2.333], [4.574, 0.015, 14.307], [8.979, 14.008, 2.868], [14.918, 4.01, 11.17]], "Te": [[1.547, 1.159, 8.965], [13.851, 0.096, 6.857], [3.149, 2.092, 2.97], [3.608, 4.927, 9.366], [10.844, 11.578, 12.092], [11.963, 0.198, 4.817], [0.733, 7.682, 2.647], [10.83, 4.046, 11.109], [11.804, 7.46, 12.518], [12.944, 13.143, 3.143], [1.956, 9.833, 7.714], [7.136, 13.847, 10.897], [13.694, 9.578, 14.759], [6.881, 3.075, 12.221], [11.567, 1.823, 0.982], [12.972, 4.251, 4.144], [9.168, 5.229, 14.423], [14.709, 11.093, 6.047], [9.168, 13.668, 7.026], [2.797, 13.905, 10.071], [1.194, 14.682, 1.476], [1.403, 7.398, 6.615], [3.727, 9.767, 4.024], [2.741, 9.423, 14.73], [12.423, 9.43, 8.802], [14.546, 12.314, 9.724], [0.754, 8.081, 11.517], [8.825, 7.387, 7.058], [10.019, 1.513, 12.329], [12.832, 13.796, 13.571], [8.744, 10.073, 10.981], [0.441, 3.8, 7.069], [11.616, 0.214, 10.427], [10.21, 2.698, 7.049], [7.935, 8.138, 2.335], [4.4, 5.436, 5.591], [7.454, 6.696, 10.738], [4.077, 6.075, 1.872], [13.01, 7.445, 5.57], [10.736, 13.995, 0.728], [2.889, 5.495, 13.045], [5.446, 11.019, 9.295], [1.072, 3.576, 1.528], [7.428, 2.354, 0.908], [4.39, 11.365, 11.906], [0.979, 1.002, 5.221], [6.876, 11.018, 6.299], [4.917, 14.313, 7.125], [10.64, 10.563, 4.769], [8.59, 13.987, 13.505], [6.304, 7.891, 13.756], [1.443, 12.16, 13.301], [1.394, 1.505, 13.777], [6.552, 11.338, 0.09], [8.914, 4.827, 3.665], [10.624, 10.968, 0.885], [12.556, 5.86, 8.444], [6.041, 1.723, 8.321], [13.764, 4.849, 14.912], [4.358, 8.529, 8.915], [11.69, 7.613, 1.669], [5.896, 8.579, 5.444]]}}, "structure_relaxed_by_dft": {"cubic_cell_side_angstrom": 15.251, "positions_angstrom": {"Sb": [[10.547, 8.055, 10.146], [8.1, 4.36, 10.183], [8.063, 11.362, 2.268], [13.657, 10.026, 12.08], [13.947, 1.86, 3.207], [3.405, 3.303, 7.207], [3.435, 13.138, 0.845], [3.464, 8.415, 12.24], [9.213, 0.711, 9.142], [14.264, 2.467, 13.594], [6.724, 15.132, 0.405], [0.439, 7.36, 14.586], [9.731, 10.474, 7.12], [7.187, 14.581, 5.233], [0.589, 5.425, 4.082], [9.615, 8.102, 15.223], [5.177, 5.33, 14.839], [5.205, 9.034, 1.055], [5.368, 1.051, 11.458], [3.698, 12.609, 5.111], [0.984, 13.078, 4.089], [10.484, 7.823, 4.432], [12.078, 12.434, 9.492], [11.15, 4.841, 1.716], [14.819, 12.541, 0.387], [0.492, 14.387, 11.888], [2.405, 2.925, 11.27], [9.231, 1.942, 3.202], [0.318, 5.763, 8.926], [13.887, 9.678, 3.716], [12.396, 3.117, 9.174], [5.461, 4.133, 3.614]], "Se": [[4.789, 13.804, 3.113], [7.374, 1.902, 5.104], [1.943, 11.332, 2.009], [4.753, 0.355, 14.07], [8.98, 14.267, 2.791], [15.196, 3.841, 11.501]], "Te": [[1.667, 1.206, 9.104], [13.565, 14.921, 6.868], [3.296, 2.268, 3.51], [3.637, 4.859, 9.58], [11.083, 11.888, 12.115], [11.926, 0.34, 4.7], [0.661, 7.853, 2.555], [10.799, 4.292, 11.309], [11.936, 7.818, 12.642], [13.161, 13.433, 2.836], [2.353, 9.568, 8.356], [7.11, 14.018, 11.298], [13.798, 9.819, 15.042], [6.902, 3.25, 12.514], [11.944, 1.751, 1.14], [13.15, 4.44, 4.227], [9.249, 5.337, 14.792], [15.198, 11.095, 5.787], [9.351, 13.965, 7.064], [2.928, 14.191, 10.215], [1.098, 15.087, 1.293], [1.276, 7.54, 6.901], [3.849, 9.918, 4.198], [2.589, 9.344, 14.746], [12.777, 9.734, 9.0], [14.871, 12.722, 9.704], [0.514, 7.97, 11.637], [8.965, 7.746, 6.991], [10.056, 1.677, 12.448], [13.14, 13.98, 13.854], [9.063, 10.439, 10.782], [0.533, 3.674, 6.992], [11.912, 0.368, 10.856], [10.23, 2.767, 7.403], [7.888, 8.393, 2.336], [4.595, 5.576, 5.912], [7.6, 6.982, 10.797], [4.17, 6.203, 2.111], [13.117, 7.713, 5.607], [10.982, 14.099, 0.949], [2.69, 5.435, 13.538], [5.641, 10.996, 9.411], [1.28, 3.629, 1.96], [7.668, 2.511, 0.902], [4.047, 11.283, 11.824], [0.712, 0.307, 5.719], [7.089, 11.306, 6.369], [5.234, 14.659, 7.476], [10.749, 10.704, 4.41], [8.635, 14.351, 13.583], [6.211, 7.852, 13.899], [1.485, 12.191, 13.401], [1.64, 1.453, 14.303], [6.175, 11.565, 0.005], [9.286, 4.806, 3.911], [10.179, 11.251, 0.46], [12.738, 5.897, 8.406], [6.377, 1.71, 8.514], [14.118, 4.703, 0.049], [4.893, 8.459, 8.826], [11.926, 7.601, 1.593], [6.148, 8.845, 5.523]]}}, "run_times": ["melt and quench on a learned NEP in LAMMPS, and an anneal on PET-MAD-S 1.6, 6 runs (100 atoms): 766 to 1,105 s each on 4 vCPUs (AMD EPYC, Intel Xeon).", "r²SCAN+rVV10 relaxation in VASP, 6 runs (100 atoms): 1,106 to 3,350 s each on 16 vCPUs (AMD EPYC, Intel Xeon).", "r²SCAN response to a field in VASP, 2 runs (100 atoms): 3,047 to 8,317 s each on 16 vCPUs (AMD EPYC, Intel Xeon).", "r²SCAN+rVV10 elastic constants in VASP, 6 runs (100 atoms): 1,031 to 2,066 s each on 16 vCPUs (AMD EPYC, Intel Xeon).", "HSE06 levels in VASP, 4 runs (100 atoms): 198 to 553 s each on 16 vCPUs (AMD EPYC, Intel Xeon).", "r²SCAN optical spectrum in VASP, 4 runs (100 atoms): 492 to 1,259 s each on 16 vCPUs (AMD EPYC, Intel Xeon).", "r²SCAN response to a field in VASP, with no result, 2 runs: 157 to 9,596 s each on 16 vCPUs (AMD EPYC)."]}